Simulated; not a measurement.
{"formula": "CuScSe2", "space_group": "C2/m", "property": "relaxed structure and formation energy", "method": {"name": "r²SCAN", "program": "dft", "known_error": "On compounds other than oxides and halides in our tests, it missed measured formation enthalpies by 0.06 eV per atom and volumes by 1.6% on average. Its competing phases and elements may have used any of our builds. Put on one zero, their energies agreed within 0.13 meV per atom in nine of ten, but about one magnetic run in fifty ended in another state."}, "notes": ["A learned potential took the relaxation's first steps, and DFT finished it. No distortion of lower symmetry was looked for, except any that an order of spins or orbitals brings, so the crystal may be unstable against one.", "The hull is built from a list of measured and predicted phases of these elements, in the same method. Most of those were relaxed by a learned potential and then loosely by DFT, which in a few left the potential's cell as it was.", "In our tests the cohesive energies of 22 transition metals missed by 0.4 eV per atom on average, and a compound carries its elements' errors in proportion.", "A label such as Sc1 counts that element's sites, in the structure's order.", "The formation energy is relative to fcc Cu, hcp Sc (ferromagnetic in r²SCAN, unlike the real metal; the moments lower that metal by about 40 meV per Sc atom) and trigonal Se.", "r²SCAN puts Cu's and Ag's filled d levels too high, so such a compound's gap is typically 0.6 to 1.1 eV too narrow, and can close."], "structure": {"cell": {"a": 14.423, "b": 3.898, "c": 6.697, "beta": 116.62}, "sites": [["Cu", "4i", 0.1878, 0, 0.5295], ["Sc", "2a", 0, 0, 0], ["Sc", "2d", 0, 0.5, 0.5], ["Se", "4i", 0.1164, 0, 0.7882], ["Se", "4i", 0.3769, 0, 0.7216]], "relaxed_in": "r²SCAN", "before_relaxation": {"source": "a calculated one from the Open Quantum Materials Database", "space_group": "C2/m", "cell": {"a": 14.501, "b": 3.906, "c": 6.714, "beta": 116.93}, "sites": [["Cu", "4i", 0.1867, 0, 0.5319], ["Sc", "2a", 0, 0, 0], ["Sc", "2d", 0, 0.5, 0.5], ["Se", "4i", 0.1169, 0, 0.7922], ["Se", "4i", 0.3769, 0, 0.7217]]}}, "values": {"formation_energy_eV_per_atom": -1.259, "energy_above_hull_meV_per_atom": 35, "cohesive_energy_eV_per_atom": 4.5, "band_gap_eV": 0.77, "gap_is_direct": true, "least_direct_gap_eV": 0.77, "density_g_per_cm3": 5.26, "volume_Å3_per_atom": 21.04, "magnetic_order": "none", "dimensions_of_bonding": 3, "is_polar": false, "nearest_neighbours_Å": {"Cu–Se": 2.38, "Sc–Se": 2.64}, "neighbours": {"Cu": "4 Se (1 at 2.38, 1 at 2.44 and 2 at 2.47 Å), 2 Cu at 2.79 Å and 3 Sc (2 at 3.27 and 1 at 3.36 Å) [CuSe₄ tetrahedron, angles 104 to 111°]", "Sc1": "6 Se (2 at 2.64 and 4 at 2.73 Å) [ScSe₆ octahedron]", "Sc2": "6 Se (4 at 2.73 and 2 at 2.78 Å) and 4 Cu at 3.27 Å [ScSe₆ octahedron]", "Se1": "1 Cu at 2.38 Å and 3 Sc (1 at 2.64 and 2 at 2.73 Å)", "Se2": "3 Cu (1 at 2.44 and 2 at 2.47 Å) and 3 Sc (2 at 2.73 and 1 at 2.78 Å)"}, "shortest_distances_of_other_pairs_Å": {"Sc–Sc": 3.87}, "lowest_mixture_of_other_formulas": [{"formula": "Sc2Se3", "space_group": "Fddd", "share_of_atoms": 0.625, "formation_energy_eV_per_atom": -1.97, "structure_is_from": "the Materials Project"}, {"formula": "Cu3Se2", "space_group": "P-42_1m", "share_of_atoms": 0.312, "formation_energy_eV_per_atom": -0.191, "structure_is_from": "the Materials Project"}, {"formula": "Cu", "share_of_atoms": 0.062}], "energy_above_that_mixture_meV_per_atom": 33}, "measured": ["Measured on CuScSe2 (trigonal, P-3): density 5.39 g/cm³ (X-ray)."], "notes_on_the_results": {"notes": ["Through its 4 Se, Cu shares edges with 2 Cu and 3 Sc, and corners with 2 Cu (Cu–Se–Cu 104°) and 6 Sc. Through its 6 Se, Sc1 shares edges with 2 Cu and 6 Sc, and corners with 10 Cu. Through its 6 Se, Sc2 shares edges with 4 Cu and 6 Sc, and corners with 2 Cu.", "The crystal lies 35 meV per atom above another structure of this formula, one from the Materials Project in space group C2/m too but with its atoms arranged differently. That structure has a formation energy of −1.293 eV per atom and 20.8 Å³ per atom, and is listed with 8 atoms in its primitive cell. On its own mesh of k-points, that structure's gap is 0.9 eV in r²SCAN (a full calculation, which looks between those k-points, may find it up to 1 eV narrower, or closed).", "No moments survive from a start with parallel spins.", "The band gap is direct, at Γ."]}, "run_times": {"relaxation_and_ground_state": ["The learned potential PET-MAD, first guess at the structure, which DFT may not use (8 atoms): 13 s on 4 vCPUs (Intel Xeon).", "r²SCAN single point, 3 runs (8 atoms): from 13 s (60 k-points, spin-polarised) to 25 s (240 k-points) on 4 vCPUs (Intel Xeon), summing to 62 s.", "r²SCAN relaxation (8 atoms, 120 k-points, 5 steps): 7 s on 16 vCPUs (AMD EPYC).", "r²SCAN single point with band energies (8 atoms, 135 k-points, bands at 204 k-points): 10 s on 16 vCPUs (Intel Xeon).", "r²SCAN single point with band energies (8 atoms, 135 k-points, bands at 5 k-points): 10 s on 4 vCPUs (AMD EPYC).", "Together these used 10 vCPU-minutes."]}}